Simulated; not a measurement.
{"formula": "C7H4AgBrO3", "space_group": "P2_1/c", "property": "Bader charges", "method": {"name": "r²SCAN+rVV10, with Bader's analysis of the density", "program": "our DFT code", "known_error": "In our tests on over 100 crystals, our DFT code's and VASP's mean charges of an element differed by 0.01 e in the median, and by about 0.3 e at most, in perchlorates, where our DFT code's match a calculation with all the electrons."}, "notes": ["Sites are numbered by element in the order of the structure's list, and are given only where an element's atoms differ by 0.05 e or more.", "A Bader charge is not an oxidation state: in a salt it's usually smaller, and in an alloy it also counts how the atoms share the space.", "Our own script averages the atoms' charges, and gives any maximum of the density on a bond between two like atoms of a non-metal or metalloid to those atoms.", "The remaining notes are on the crystal's structure and ground state.", "r²SCAN+rVV10 puts Cu's and Ag's filled d levels too high, so such a compound's gap is typically 0.6 to 1.1 eV too narrow, and can close."], "structure": {"cell": {"a": 6.919, "b": 8.201, "c": 14.263, "beta": 116.02}, "sites": [["Ag", "4e", 0.0605, 0.029, 0.105], ["H", "4e", 0.0867, 0.1668, 0.3144], ["H", "4e", 0.2375, 0.7411, 0.7944], ["H", "4e", 0.3305, 0.5238, 0.1353], ["H", "4e", 0.3908, 0.5831, 0.4499], ["C", "4e", 0.1572, 0.196, 0.4843], ["C", "4e", 0.193, 0.536, 0.8762], ["C", "4e", 0.2205, 0.0264, 0.4733], ["C", "4e", 0.2535, 0.696, 0.8689], ["C", "4e", 0.3099, 0.5733, 0.0613], ["C", "4e", 0.3404, 0.7057, 0.4568], ["C", "4e", 0.3698, 0.7308, 0.0527], ["O", "4e", 0.0799, 0.217, 0.901], ["O", "4e", 0.1112, 0.0571, 0.2898], ["O", "4e", 0.1822, 0.2423, 0.5723], ["Br", "4e", 0.498, 0.6396, 0.6756]], "relaxed_in": "r²SCAN+rVV10", "starting_structure": "a measured one from the Crystallography Open Database"}, "values": {"mean_charges_e": {"Ag": 0.66, "H": 0.23, "C": 0.31, "O": -1.22, "Br": -0.08}, "charges_of_unlike_sites_e": {"H1": 0.65, "H2": 0.08, "H3": 0.09, "H4": 0.08, "C1": 1.69, "C2": 0.58, "C3": 0.01, "C4": 0.0, "C5": 0.03, "C6": -0.01, "C7": -0.11}, "mean_basin_volumes_Å3": {"Ag": 19.9, "H": 4.9, "C": 8.8, "O": 15.5, "Br": 34.1}}, "ground_state": {"method": "r²SCAN+rVV10", "program": "our DFT code", "energy_above_hull_meV_per_atom": 262, "magnetic_order": "none"}, "notes_on_the_results": {"notes": ["The remaining notes are on the crystal's structure and ground state.", "Its volume ends 6% smaller than in the measured structure from which it began. The calculation leaves out thermal and zero-point expansion."]}, "run_times": {"this_property": ["Our DFT code, r²SCAN+rVV10 single point with Bader charges (64 atoms, 75 k-points): 42 s on 16 vCPUs (AMD EPYC)."]}}